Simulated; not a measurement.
{"formula": "YScPTe", "space_group": "R3m", "property": "orbital make-up of the electronic states", "method": {"name": "r²SCAN, with Löwdin's projections of the states", "program": "our DFT code", "known_error": "In our tests on 61 crystals, our DFT code and VASP agreed within 0.05 eV on a centre and 1 point on a share nine times in ten, but another choice of orbitals often changes a share by 10 to 60% of itself, and typically moves a centre by 0.1 eV, or by 0.3 for an early metal's d and 0.7 for a metal's p."}, "notes": ["Our DFT code projects the states on free atoms' orbitals, made orthogonal by Löwdin's method, and our own script averages over energy, so counts and shares are approximate.", "A shell's centre is the mean energy of the middle 80% of its filled states, over all its element's atoms, and its marks are the means around their 10% and 90% points. Its count includes its share of the bonds, so a formally empty shell has one too.", "Energies are from the Fermi level, and states are counted down to −17 eV. A shell may have gaps between its marks, so its centre is a mean and needn't be a level. Weight in a distant band can pull a mark far out, and the centre too.", "Densities of states are of both spins, and are converged to about 5%, except beside narrow peaks and in dips. Those at the Fermi level are averaged over about 0.1 eV, so beside a steep edge they take in its tail.", "The rest of the states lies in shells that aren't named, such as most elements' outer s, or in no orbital, as between the atoms. Most metals' empty p shells aren't projected on, so their neighbours' counts and shares take in part of that weight.", "The d shells of Y and Sc are wide enough to take in part of the neighbours' states, so their weight in the filled states and at the Fermi level can be too high.", "These states are calculated without spin–orbit coupling, which would split Te 5p."], "structure": {"cell": {"a": 3.975, "c": 20.98}, "sites": [["Y", "3a", 0, 0, 0], ["Sc", "3a", 0, 0, 0.1946], ["P", "3a", 0, 0, 0.59], ["Te", "3a", 0, 0, 0.7689]], "relaxed_in": "r²SCAN", "starting_structure": "a calculated one from the Alexandria database"}, "values": {"filled_shells": {"Y 4d": {"electrons_per_atom": 2.1, "centre_eV": null, "lower_mark_eV": null, "upper_mark_eV": -0.2}, "Sc 3d": {"electrons_per_atom": 1.8, "centre_eV": -2.72, "lower_mark_eV": null, "upper_mark_eV": -0.2}, "P 3p": {"electrons_per_atom": 4.0, "centre_eV": -3.21, "lower_mark_eV": -4.7, "upper_mark_eV": -2.2}, "Te 5s": {"electrons_per_atom": 1.7, "centre_eV": -11.9, "lower_mark_eV": -12.5, "upper_mark_eV": -10.8}, "Te 5p": {"electrons_per_atom": 4.6, "centre_eV": -3.49, "lower_mark_eV": -5.0, "upper_mark_eV": -1.9}}, "states_at_the_fermi_level_per_eV_per_atom": 0.52, "mean_states_per_eV_per_atom_in_ranges_from_the_fermi_level": {"−1.5 to 0 eV": 0.19, "−0.3 to 0 eV": 0.51, "0 to 0.3 eV": 0.49, "0 to 1.5 eV": 0.53}, "shares_at_the_fermi_level_percent": {"Y 4d": 48, "Sc 3d": 37, "P 3p": 3, "Te 5p": 3, "the rest": 9}, "states_at_the_fermi_level_per_eV_per_atom_of_its_element": {"Y 4d": 0.99, "Sc 3d": 0.77, "P 3p": 0.058, "Te 5s": 0.005, "Te 5p": 0.053}}, "ground_state": {"method": "r²SCAN", "program": "our DFT code", "energy_above_hull_meV_per_atom": 65, "magnetic_order": "none"}, "notes_on_the_results": {"notes": ["Part of Y 4d lies far down, among the s bands, which pull its lower mark down to −8.9 eV, and can pull its centre too, which comes out at −3.07 eV, so neither is given as a value.", "Part of Sc 3d lies far down, among the s bands, which pull its lower mark down to −7.2 eV, so that isn't given as a value.", "Within 1.5 eV of the Fermi level the density of states, per eV and atom and averaged over about 0.1 eV, is highest (1.14) at +1.40 eV. Unaveraged, it is under 0.002, as in a gap or a very light band, from about −1.08 to −0.88 eV."]}, "run_times": {"this_property": ["Our DFT code, r²SCAN single point with density of states (4 atoms, 11×11×11 k-mesh, 19×19×19 k-mesh for the density of states): 21 s on 16 vCPUs (AMD EPYC)."]}}